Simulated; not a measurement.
{"material": "amorphous SiO₂/largely crystalline HfO₂ with an oxide layer of 50% La and 50% Na, at 10.9×10¹⁴ cations/cm²", "family": "thinner and thicker dipole layers between amorphous silica and largely crystalline hafnia", "design": {"dopant": "Na", "codopant": "La", "share": 50, "cations": 12}, "added_cations_1e14_per_cm2": {"La": 5.44, "Na": 5.44}, "method": "Learned potentials made this structure. NEP89 quenched the two films, and PET-MAD relaxed them, and then, with every mass set to 25 u, melted the middle of the stack at 5000 K, held it at 3200 K for 4.5 ps, cooled it to 1400 K in 9 ps and then to 100 K, and relaxed it. r²SCAN at 500 eV (PAW, Γ point, dipole correction) then relaxed it for up to 12 steps, towards 0.12 eV/Å. Atoms tagged 0 stayed where the potentials put them, and those tagged 2 moved as one body. The undoped stacks' and crystalline oxides' values were calculated beforehand in the DFT code, with the same PAW files. A threshold shift is the vacuum step of a blank, which is the same stack with a layer of HfO₂, less this stack's. The blank's layer has as many cations as this one. What HSE06 adds to the blank is taken from a blank with eight. No cell was tested for whether bonds still join the silica to the hafnia.", "check_against_measurements": "At this dose the method failed its check. With La, Al and Y, mean shifts from the blank were 0.37 V off, where predicting no shift gives 0.29, though the three came out in the measured order. From the stack with no layer, which wasn't the check's zero, they were 0.20 V off. The measured values were interpolated or scaled from other doses, and the other elements and quantities are unchecked at this one. Measured with La alone, in other stacks: −55 mV for each 10¹⁴/cm² (Suarez-Segovia et al., IEEE Electron Device Letters), and −0.35 V from a cap of unknown dose (Sato et al., VLSI Symposium 2008). No measured shift was compared for Na.", "limits": "There is no silicon channel, gate metal or fixed charge, and the layer was put at the interface by hand. The potentials have no explicit long-range electrostatics. PET-MAD's energies favour large dipoles more than r²SCAN's do, so it probably exaggerates differences between layers. The slab's free faces can set its gap. The melt's height is fixed by an assumed volume for each oxide, which the added thickness mostly repeats.", "note": "This is one small glass. Its step scatters from glass to glass by 0.6 to 1.2 V, depending on the layer, so only the mean of many is a prediction. A state's shares are as the DFT code divides it among the atoms, and another division would give other shares.", "zero_of_the_shifts": "The blank only adds HfO₂ to HfO₂, which should shift nothing, yet its vacuum step lies 0.41 ± 0.05 V from that of the stack with no layer, for an unknown cause. So the zero of these shifts is unsure by about that much, and those from the blank were mostly more negative than the measured ones.", "threshold_shift_of_all_cells_V": {"mean": -1.613, "standard_error": 0.081, "cells": 126, "mean_from_the_stack_with_no_layer": -1.198}, "r2SCAN": {"vacuum_step_hafnia_less_silica_eV": 0.007, "slab_gap_eV": 3.815, "highest_filled_state_shares": {"O": 0.94, "Si": 0.0, "Hf": 0.04, "La": 0.02, "Na": 0.0}, "lowest_empty_state_shares": {"O": 0.51, "Si": 0.13, "Hf": 0.08, "La": 0.24, "Na": 0.05}, "threshold_shift_V": -1.784, "largest_force_left_eV_per_angstrom": 0.088, "dopants": {"La": {"effective_coordination_number": 5.75, "oxygen_bond_angstrom": 2.46, "share_of_its_oxygens_on_Si": 0.64, "share_of_its_oxygens_on_Hf": 0.43}, "Na": {"effective_coordination_number": 4.47, "oxygen_bond_angstrom": 2.38, "share_of_its_oxygens_on_Si": 0.75, "share_of_its_oxygens_on_Hf": 0.25}}, "Si_O_Si_bridges": 39, "oxygens_on_one_Si": 18, "O_O_bonds": 0}, "structure_from_the_learned_potentials": {"cell_angstrom": [10.5, 10.5, 30.0], "elements": "O O O Si O O Si Si O O O O O O Si O O Si Si O O O Si O O Si Si Si Si O O O Si Si O O O O O O O O O Si O Si O O O O O O Si Si Si O Si O Si O Si O O Si O Si Si O O O O O O O Hf O O O Hf O O O Hf O O O O Hf Hf Hf O Hf Hf Hf O Hf Hf O Hf O Hf Hf O O O Hf Hf O O O O O Hf O O O Hf O O O Hf Hf O Hf O Hf Hf O O O O O O O O O Hf O O O O O O O La O La O La O O Na Na O O Na Na La Na Na La O O O O O La O", "tags": "001010111011001110000110000011110101011110001100110011000111111100001100212122211211121222112121112111212212211112122212222121111112221122221212111111111111111111111111", "positions_angstrom": [[1.993, 1.491, 8.859], [4.124, 2.274, 7.462], [1.547, 9.291, 12.24], [9.264, 4.665, 5.938], [8.129, 0.422, 10.384], [5.684, 2.677, 5.431], [6.188, 9.485, 8.598], [1.448, 2.888, 16.086], [8.947, 2.773, 9.482], [8.797, 4.752, 7.493], [7.467, 7.226, 10.992], [0.919, 5.916, 9.866], [2.145, 7.383, 7.923], [10.11, 0.345, 8.615], [3.104, 3.56, 11.513], [10.456, 0.48, 11.049], [3.406, 3.395, 9.856], [0.971, 0.713, 7.852], [4.201, 2.12, 5.857], [4.209, 0.537, 5.495], [8.827, 8.846, 5.948], [0.915, 7.108, 13.744], [9.398, 1.191, 9.83], [0.707, 1.694, 6.569], [6.186, 9.282, 5.927], [2.077, 8.446, 6.69], [9.853, 7.606, 6.258], [4.667, 9.713, 6.315], [6.709, 0.426, 11.099], [0.178, 9.702, 14.399], [4.331, 3.076, 12.463], [8.845, 5.852, 12.578], [0.854, 7.152, 8.887], [8.253, 4.47, 13.347], [7.365, 2.613, 7.562], [2.949, 5.14, 11.779], [4.688, 10.034, 7.904], [6.564, 10.006, 12.365], [9.626, 8.387, 11.744], [0.835, 8.572, 9.8], [2.642, 8.906, 14.651], [10.065, 7.369, 7.884], [2.804, 2.816, 5.284], [7.881, 3.848, 8.48], [5.785, 10.134, 10.024], [5.896, 2.764, 12.776], [1.689, 9.894, 7.294], [1.978, 3.761, 7.561], [8.112, 4.744, 14.929], [7.035, 5.041, 9.262], [3.549, 8.567, 6.014], [7.71, 10.076, 7.951], [1.275, 8.683, 13.785], [0.328, 9.31, 11.135], [2.926, 2.761, 8.43], [8.186, 3.61, 5.265], [1.425, 3.113, 6.175], [6.425, 7.853, 8.686], [8.404, 7.448, 12.308], [6.359, 1.96, 11.435], [6.494, 6.605, 9.826], [6.711, 4.208, 12.764], [1.711, 2.905, 12.021], [4.187, 8.781, 15.168], [9.304, 6.249, 5.522], [7.235, 2.443, 5.94], [7.643, 9.903, 6.34], [7.726, 0.898, 5.649], [9.326, 3.363, 12.858], [9.355, 6.916, 18.76], [0.268, 4.088, 5.605], [0.856, 7.983, 5.706], [8.304, 4.786, 24.682], [9.31, 8.294, 21.017], [1.76, 3.033, 24.306], [4.489, 9.742, 19.031], [8.302, 1.286, 24.678], [0.288, 10.034, 22.921], [9.675, 8.283, 23.208], [4.144, 1.213, 20.979], [7.194, 8.916, 16.743], [0.286, 3.035, 22.919], [5.717, 8.141, 18.274], [1.065, 8.021, 17.234], [9.268, 4.669, 21.122], [3.011, 10.041, 22.723], [4.184, 8.299, 21.183], [1.761, 10.034, 24.309], [1.761, 6.532, 24.302], [7.011, 6.533, 24.31], [7.618, 4.747, 19.299], [3.55, 3.126, 20.07], [4.427, 8.286, 23.205], [3.089, 9.911, 20.54], [3.055, 8.286, 24.675], [8.459, 10.14, 20.646], [8.422, 6.394, 20.395], [4.152, 6.946, 19.026], [7.008, 3.033, 24.307], [3.976, 1.836, 18.444], [7.957, 3.083, 20.491], [8.072, 0.014, 17.532], [0.612, 1.285, 24.735], [0.22, 3.351, 15.12], [3.055, 4.783, 24.673], [9.674, 1.284, 23.207], [0.399, 1.624, 19.331], [5.864, 8.288, 24.735], [5.537, 3.033, 22.917], [1.698, 8.393, 20.652], [9.709, 1.239, 21.044], [0.628, 2.511, 17.458], [5.616, 0.976, 19.382], [3.013, 6.535, 22.719], [7.001, 9.737, 19.229], [5.539, 6.536, 22.92], [4.422, 1.283, 23.207], [0.614, 4.787, 24.732], [2.653, 3.943, 16.147], [8.262, 10.034, 22.724], [7.01, 10.034, 24.307], [9.673, 4.784, 23.208], [8.305, 8.284, 24.68], [5.622, 5.249, 19.171], [0.614, 8.281, 24.733], [2.965, 6.728, 20.641], [0.396, 8.092, 19.048], [3.896, 4.397, 18.493], [4.734, 10.311, 15.398], [1.551, 6.29, 19.275], [5.872, 3.141, 19.88], [8.261, 6.534, 22.724], [0.289, 6.533, 22.913], [5.863, 4.784, 24.732], [7.101, 1.182, 20.816], [1.611, 2.916, 20.098], [4.426, 4.784, 23.203], [5.861, 1.283, 24.733], [3.008, 3.03, 22.72], [3.054, 1.286, 24.683], [4.169, 4.951, 20.997], [8.259, 3.038, 22.723], [1.651, 0.091, 19.259], [5.541, 10.035, 22.914], [8.826, 3.239, 16.63], [5.096, 8.02, 14.08], [2.744, 6.158, 17.258], [7.933, 7.95, 13.742], [0.694, 5.28, 12.183], [8.716, 0.996, 15.908], [6.562, 7.048, 19.923], [3.281, 5.78, 9.476], [9.834, 7.636, 15.576], [6.014, 6.208, 17.465], [6.514, 1.322, 17.546], [4.929, 5.852, 12.636], [1.71, 10.066, 16.596], [0.368, 1.543, 13.508], [6.712, 6.686, 15.38], [4.817, 8.597, 11.752], [4.415, 2.019, 16.212], [8.879, 2.279, 18.835], [6.072, 2.035, 14.191], [5.065, 6.492, 10.474], [4.23, 8.066, 16.629], [2.084, 1.532, 15.418], [6.963, 10.053, 14.51], [9.609, 10.059, 18.825]]}, "structure_after_r2SCAN": {"cell_angstrom": [10.5, 10.5, 30.0], "elements": "O O O Si O O Si Si O O O O O O Si O O Si Si O O O Si O O Si Si Si Si O O O Si Si O O O O O O O O O Si O Si O O O O O O Si Si Si O Si O Si O Si O O Si O Si Si O O O O O O O Hf O O O Hf O O O Hf O O O O Hf Hf Hf O Hf Hf Hf O Hf Hf O Hf O Hf Hf O O O Hf Hf O O O O O Hf O O O Hf O O O Hf Hf O Hf O Hf Hf O O O O O O O O O Hf O O O O O O O La O La O La O O Na Na O O Na Na La Na Na La O O O O O La O", "tags": "001010111011001110000110000011110101011110001100110011000111111100001100212122211211121222112121112111212212211112122212222121111112221122221212111111111111111111111111", "positions_angstrom": [[1.993, 1.491, 8.859], [4.124, 2.274, 7.462], [1.556, 9.307, 12.19], [9.264, 4.665, 5.938], [8.127, 0.468, 10.353], [5.684, 2.677, 5.431], [6.193, 9.464, 8.56], [1.576, 3.034, 15.798], [8.967, 2.795, 9.453], [8.797, 4.752, 7.493], [7.451, 7.291, 10.881], [0.908, 5.926, 9.867], [2.145, 7.383, 7.923], [10.11, 0.345, 8.615], [3.086, 3.538, 11.491], [10.465, 0.499, 11.018], [3.428, 3.39, 9.84], [0.971, 0.713, 7.852], [4.201, 2.12, 5.857], [4.209, 0.537, 5.495], [8.827, 8.846, 5.948], [0.895, 7.11, 13.662], [9.411, 1.217, 9.82], [0.707, 1.694, 6.569], [6.186, 9.282, 5.927], [2.077, 8.446, 6.69], [9.853, 7.606, 6.258], [4.667, 9.713, 6.315], [6.684, 0.481, 11.007], [0.271, 9.688, 14.396], [4.315, 3.057, 12.444], [8.837, 5.863, 12.404], [0.854, 7.152, 8.887], [8.224, 4.478, 13.149], [7.365, 2.613, 7.562], [2.942, 5.119, 11.754], [4.688, 10.034, 7.904], [6.533, 10.102, 12.289], [9.641, 8.411, 11.598], [0.895, 8.605, 9.745], [2.739, 8.81, 14.517], [10.065, 7.369, 7.884], [2.804, 2.816, 5.284], [7.881, 3.848, 8.48], [5.798, 10.115, 9.971], [5.909, 2.814, 12.611], [1.689, 9.894, 7.294], [1.978, 3.761, 7.561], [8.103, 4.766, 14.727], [7.025, 5.044, 9.227], [3.549, 8.567, 6.014], [7.71, 10.076, 7.951], [1.322, 8.663, 13.722], [0.363, 9.335, 11.072], [2.926, 2.761, 8.43], [8.186, 3.61, 5.265], [1.425, 3.113, 6.175], [6.408, 7.835, 8.585], [8.434, 7.474, 12.168], [6.292, 2.023, 11.238], [6.485, 6.608, 9.752], [6.681, 4.274, 12.559], [1.699, 2.87, 11.964], [4.32, 8.772, 14.904], [9.304, 6.249, 5.522], [7.235, 2.443, 5.94], [7.643, 9.903, 6.34], [7.726, 0.898, 5.649], [9.263, 3.336, 12.696], [9.661, 6.796, 18.339], [0.268, 4.088, 5.605], [0.856, 7.983, 5.706], [8.6, 4.691, 24.293], [9.612, 8.184, 20.603], [2.056, 2.938, 23.917], [4.81, 9.651, 18.693], [8.598, 1.192, 24.289], [0.585, 9.94, 22.532], [9.971, 8.189, 22.818], [4.445, 1.134, 20.618], [7.554, 8.952, 16.44], [0.583, 2.941, 22.53], [6.053, 8.087, 17.935], [1.36, 7.988, 16.928], [9.532, 4.551, 20.71], [3.308, 9.946, 22.334], [4.486, 8.222, 20.796], [2.057, 9.939, 23.919], [2.057, 6.438, 23.913], [7.308, 6.439, 23.921], [7.97, 4.577, 18.78], [3.847, 3.037, 19.732], [4.723, 8.191, 22.816], [3.382, 9.843, 20.164], [3.351, 8.191, 24.285], [8.763, 10.058, 20.267], [8.738, 6.284, 19.979], [4.482, 6.837, 18.663], [7.304, 2.938, 23.918], [4.231, 1.726, 18.14], [8.225, 2.953, 20.131], [8.442, 0.122, 17.205], [0.908, 1.19, 24.345], [0.351, 3.572, 14.867], [3.351, 4.688, 24.284], [9.971, 1.189, 22.818], [0.698, 1.585, 18.972], [6.16, 8.193, 24.346], [5.833, 2.938, 22.528], [2.01, 8.334, 20.267], [10.002, 1.184, 20.655], [0.805, 2.718, 17.214], [5.918, 0.884, 19.015], [3.31, 6.441, 22.33], [7.326, 9.685, 18.867], [5.836, 6.441, 22.531], [4.718, 1.188, 22.818], [0.91, 4.692, 24.343], [2.837, 4.027, 15.784], [8.559, 9.94, 22.334], [7.306, 9.939, 23.918], [9.969, 4.69, 22.818], [8.601, 8.189, 24.291], [5.933, 5.146, 18.746], [0.91, 8.187, 24.344], [3.286, 6.649, 20.268], [0.676, 8.013, 18.718], [4.246, 4.262, 18.062], [4.805, 10.325, 15.096], [1.85, 6.215, 18.926], [6.183, 3.053, 19.54], [8.558, 6.439, 22.335], [0.585, 6.439, 22.524], [6.159, 4.689, 24.342], [7.38, 1.076, 20.492], [1.911, 2.842, 19.772], [4.722, 4.689, 22.814], [6.157, 1.189, 24.344], [3.304, 2.935, 22.331], [3.35, 1.191, 24.294], [4.463, 4.865, 20.6], [8.555, 2.943, 22.334], [1.962, 0.087, 18.878], [5.837, 9.94, 22.525], [8.954, 3.476, 16.491], [5.139, 7.956, 13.795], [3.013, 6.182, 16.902], [8.001, 8.021, 13.587], [0.702, 5.216, 12.247], [8.995, 1.137, 15.569], [6.891, 6.918, 19.55], [3.239, 5.778, 9.509], [9.784, 7.711, 15.51], [6.334, 6.153, 17.083], [6.725, 1.252, 17.151], [4.878, 5.918, 12.55], [1.892, 10.089, 16.349], [0.3, 1.5, 13.494], [6.8, 6.73, 15.019], [4.921, 8.601, 11.608], [4.544, 2.1, 15.946], [9.059, 2.014, 18.444], [6.214, 2.102, 14.01], [5.053, 6.508, 10.387], [4.548, 8.064, 16.354], [2.118, 1.616, 15.19], [7.08, 10.168, 14.381], [9.946, 9.96, 18.456]]}, "run_times": ["melt and quench of 2 cells with the learned potential PET-MAD, 64 runs (168 atoms): 3,001 to 10,819 s each on 4 vCPUs (AMD EPYC, Intel Xeon).", "r²SCAN relaxation, 126 runs (168 atoms): 140 to 1,086 s each on 16 vCPUs (AMD EPYC, Intel Xeon).", "HSE06 single point, 4 runs (168 atoms): 629 to 934 s each on 16 vCPUs (AMD EPYC, Intel Xeon)."]}